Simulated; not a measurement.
{"formula": "CsK2Sb", "space_group": "Fm-3m", "property": "point defect", "of": {"defect": "Fe on K's site"}, "method": {"name": "r²SCAN+rVV10 supercell at one k-point, searched from several starting structures in PBEsol, corrected for its size, and set against HSE06's band edges", "program": "VASP 6.6.1, with our DFT code for the band edges and the permittivity, and pydefect 0.10.1 for the correction", "known_error": "Twenty-nine levels of Ti to Cu, nearly all in tetrahedral semiconductors, were 0.2 eV from measured ones on average, but both in gaps of over 3.5 eV were 0.8 too high; formation energies were 0.5 eV off for Schottky and Frenkel pairs, nearly all in halides, and a like calculation of neutral oxygen vacancies was 0.8 eV off."}, "notes": ["Charges from +3 to −3 were calculated, in a supercell of 48 atoms whose images lie 12.1 Å apart. There, at one mean-value k-point, away from Γ, VASP relaxed 43 defect structures with PBEsol, and then, with r²SCAN+rVV10, the best at each charge that the defect held. A relaxation stops, often at its first step in the second functional, once it is predicted to gain under 4 meV more in the first or 8 meV in the second, and that gain is counted. One that runs out of steps may have up to 50 meV left. The size correction (after Kumagai and Oba) uses a static permittivity of 13.3.", "Where Fe has a partly filled d or f shell, its levels are less sure, since r²SCAN misplaces such a shell.", "The remaining notes are on the crystal's structure and ground state.", "The gap in r²SCAN+rVV10 is typically 20 to 30% too narrow, by our tests.", "With spin–orbit coupling a gap in r²SCAN+rVV10 is usually too narrow, so it needn't be nearer the real one than the gap without."], "caution": "Some of these results are doubtful; see the notes after them.", "values": {"host_band_gap_eV": 1.77, "stable_charges": [1, -1], "transition_levels": [{"charges": "+1/-1", "above_valence_band_eV": 0.95, "below_conduction_band_eV": 0.82}], "formation_energy_with_fermi_level_at_valence_band_top_eV": {"+2": 1.84, "+1": 1.78, "0": 2.84, "-1": 3.68, "-2": 5.73, "-3": 8.04}, "formation_energy_with_fermi_level_in_mid_gap_eV": 2.67, "growth_for_these_energies": {"favours_the_defect": "most", "chemical_potentials_from_elements_at_0_K_eV": {"Fe": 0.0, "K": -0.57}, "in_equilibrium_with": ["elemental Fe", "solid CsSb from the Materials Project"]}, "unpaired_electrons": {"+1": 4, "-1": 4}}, "structure": {"cell": {"a": 8.547}, "sites": [["Cs", "4a", 0, 0, 0], ["K", "8c", 0.25, 0.25, 0.25], ["Sb", "4b", 0.5, 0.5, 0.5]], "relaxed_in": "r²SCAN+rVV10", "starting_structure": "a calculated one from the Materials Project"}, "ground_state": {"method": "r²SCAN+rVV10", "program": "our DFT code", "energy_above_hull_meV_per_atom": 0, "magnetic_order": "none"}, "notes_on_the_results": {"notes": ["Aligned by the mean electrostatic potential, HSE06's valence-band top lies 0.20 eV below r²SCAN+rVV10's, and its conduction-band bottom 0.12 eV below r²SCAN+rVV10's, whose gap is 1.69 eV with the supercell's settings. These values leave out spin–orbit coupling, which narrows the ground state's gap by 0.15 eV. Unless it is said below, a deep level stays put while those edges move, so its depth changes by that edge's shift.", "The level (+1/−1) takes more than one electron at once (negative U), and there the charge 0 lies 0.11 eV higher.", "At a charge of +1, with four unpaired electrons and 95% of the atoms' spin on one Fe, it has 3 Sb at 2.79 to 2.83 Å, 4 Cs at 3.22 to 3.89 Å and 3 K at 3.83 to 3.86 Å, where K had 4 Cs at 3.70 Å, 4 Sb at 3.70 Å and 6 K at 4.27 Å (of which 3 K are now 4.94 to 5.01 Å away and 1 Sb is now 5.00 Å away), and lies 1.0 Å off the site, and 3 Sb atoms have moved 0.6 to 0.7 Å towards the defect's site. At a charge of −1, with four unpaired electrons and 95% of the atoms' spin on one Fe, it has 1 Sb at 2.46 Å, 3 K at 3.42 to 3.60 Å and 4 Cs at 3.44 to 3.85 Å, where K had 4 Cs at 3.70 Å, 4 Sb at 3.70 Å and 6 K at 4.27 Å (of which 3 K are now 5.65 to 5.76 Å away and 3 Sb are now 4.76 to 4.90 Å away), and lies 1.9 Å off the site, and one Cs atom has moved 1.7 Å towards the defect's site.", "At a charge of 0 the defect can capture an electron from the conduction-band bottom, which frees 0.93 eV. Its luminescence isn't settled, since with the atoms held the charge of −1 didn't stay on the defect, so these numbers are only for information. The atoms then rearrange, by 27.8 amu^½ Å in mass-weighted distance, and give 1.31 eV to phonons, which is more than that, so it gives off no light. Of that relaxation, 0.20 eV is the correction for the cell's size, mostly for the ions' polarisation beyond it. The motion and its forces are only those within the cell. An atom moves by 1.5 Å or more, so that distance is too long if a like site lies nearer. By the forces that set off that motion, the phonons' mean energy is 4 meV, and so the Huang–Rhys factor is 296. The two states' parabolas cross 0.03 eV up, which is the classical barrier to capture without light. Any error in HSE06's gap passes into these energies. This capture is at the level (0/−1), 0.84 eV above the valence-band top and 0.93 eV below the conduction-band bottom. That isn't among the levels above, since the state at a charge of 0 misses being stable by 0.11 eV where it comes nearest. In that state, with three unpaired electrons and 98% of the atoms' spin on one Fe, it has 3 Sb at 2.93 to 3.12 Å, 4 Cs at 3.09 to 3.79 Å and 3 K at 3.72 to 3.93 Å, where K had 4 Cs at 3.70 Å, 4 Sb at 3.70 Å and 6 K at 4.27 Å (of which 3 K are now 4.84 to 5.04 Å away and 1 Sb is now 4.88 Å away), and lies 0.9 Å off the site.", "With the Fermi level at the valence-band top, the formation energy is 4.24 eV at a charge of +3. By these runs that charge is never stable, and in a larger cell the defect may not keep it.", "At a charge of −3, where it isn't stable, the last carriers may be the band's own, which only so small a cell holds near the defect. Only the nearest neighbours are listed, so longer bonds may be left out."]}, "run_times": {"this_property": ["Our DFT code, r²SCAN single point, 2 runs (4 atoms): 3 s (4×4×4 k-mesh) and 3 s (6×6×6 k-mesh) on 4 vCPUs (AMD EPYC).", "Our DFT code, r²SCAN single point with band energies, 2 runs (4 atoms, 4×4×4 k-mesh): 3 s (bands at 11 k-points) and 4 s (bands at 32 k-points) on 4 vCPUs (AMD EPYC).", "Our DFT code, HSE06 single point with band energies (4 atoms, 4×4×4 k-mesh, bands at 1 k-point): 14 s on 16 vCPUs (AMD EPYC).", "Our DFT code, r²SCAN single point with band energies (4 atoms, 5×5×5 k-mesh, bands at 4 k-points): 5 s on 4 vCPUs (AMD EPYC).", "Our DFT code, r²SCAN DFPT Γ-point phonons, permittivity and Born charges with their ground state (4 atoms, 5×5×5 k-mesh, further k-points of its own for the field's response): 35 s on 4 vCPUs (AMD EPYC).", "pydefect, finite-size charge corrections, 48 runs: 2 to 3 s each on 4 vCPUs, summing to 1.7 min.", "Its runs, timed or not, include those on the perfect crystal, and any on an element, but not those behind its hull of competing phases."]}}